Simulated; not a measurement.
{"formula": "In2VTe4", "space_group": "P-3m1", "property": "dielectric response", "method": {"name": "r²SCAN+rVV10 finite displacements for the vibrations and the Born charges, by forces and Berry phases, and PBEsol+U (U = 2.4 eV on V) perturbation theory for the electronic permittivity, at 0 K, in its magnetic order", "program": "dft", "known_error": "In our tests on magnetic insulators, nearly all with a U, PBEsol's electronic permittivity on its own structures was typically 17% above the measured one (17 crystals, whose mean errors ran from 5 to 40%), and in CrN, where it stood in as it does here, both permittivities were about 35% above those of one measured film, but no tested crystal was made of layers or chains."}, "notes": ["The indices and the reflectance, at normal incidence, hold well below the gap and above the vibrations, and the polarisability is by Clausius and Mossotti's relation. A single permittivity is a mean over directions, and the single index and the reflectance follow from the mean electronic permittivity. The principal indices are listed lowest first, and the birefringence is their spread.", "Tensors have x along a and y in the plane of a and b, and a Born tensor is that of the atom at its site's listed position, with a row for each direction of the field. An element's sites are numbered in the structure's order.", "The listed frequencies are harmonic, at Γ and transverse, with each degenerate set given once. Stability away from Γ wasn't calculated.", "The values leave out spin–orbit coupling.", "The remaining notes are on the crystal's structure and ground state.", "Without a U, the gap in r²SCAN+rVV10 of a compound with moments on an open d shell can be several times too narrow.", "r²SCAN+rVV10 can choose the wrong magnetic order, or give one to a crystal that really has none."], "caution": "Some of these results are doubtful; see the notes after them.", "structure": {"cell": {"a": 4.322, "c": 14.255}, "sites": [["In", "2d", "1/3", "2/3", 0.2863], ["V", "1a", 0, 0, 0], ["Te", "2d", "1/3", "2/3", 0.0948], ["Te", "2d", "1/3", "2/3", 0.6187]], "relaxed_in": "r²SCAN+rVV10", "starting_structure": "a calculated one, made by putting other elements into a structure from the Materials Project or the Crystallography Open Database and relaxing it with the learned potential PET-OMat"}, "values": {"static_permittivity": 12.1, "electronic_permittivity": 9.91, "ionic_permittivity": 2.18, "refractive_index": 3.15, "principal_refractive_indices": [3.122, 3.122, 3.201], "birefringence": 0.079, "reflectance_below_the_gap": 0.268, "electronic_polarisability_Å3_per_formula_unit": 41.2, "static_permittivity_tensor": [[12.7, 0, 0], [0, 12.7, 0], [0, 0, 10.8]], "electronic_permittivity_tensor": [[9.75, 0, 0], [0, 9.75, 0], [0, 0, 10.2]], "born_charges_e": [{"site": "In", "mean": 2.45, "tensor": [[2.68, 0, 0], [0, 2.68, 0], [0, 0, 1.99]]}, {"site": "V", "mean": 0.64, "tensor": [[1.21, 0, 0], [0, 1.21, 0], [0, 0, -0.5]]}, {"site": "Te1", "mean": -0.78, "tensor": [[-0.86, 0, 0], [0, -0.86, 0], [0, 0, -0.62]]}, {"site": "Te2", "mean": -1.99, "tensor": [[-2.42, 0, 0], [0, -2.42, 0], [0, 0, -1.12]]}], "infrared_active_frequencies_cm-1": [29, 111, 142, 183, 203, 217], "permittivity_that_each_adds": [0.32, 0.01, 1.56, 0.09, 0.09, 0.11], "other_optical_frequencies_cm-1": [25, 63, 99, 138, 142, 208], "highest_polar_longitudinal_frequency_cm-1": 219}, "ground_state": {"method": "r²SCAN+rVV10", "program": "dft", "energy_above_hull_meV_per_atom": 0, "magnetic_order": "antiferromagnetic", "kind_of_order_is_decided_in_this_method": false}, "notes_on_the_results": {"notes": ["Perturbation theory here doesn't take r²SCAN with spin, so the electronic permittivity is PBEsol+U's, on the same structure. HSE06 gave no electronic permittivity. The response to a field didn't converge with the k-points of our usual mesh, and no finer one was run. So PBEsol stood in for HSE06, with a U of 2.4 eV on V. In our tests PBEsol+U's value was 8 to 34% above HSE06's in seven magnets, and 81% in one with a narrow gap, so it doesn't compare well with another crystal's in HSE06.", "Of the 2.18 that the ions add to the mean permittivity, 1.56 comes from the vibration at 142 cm⁻¹ (kinetic energy 51% In and 49% Te) and 0.32 from that at 29 cm⁻¹ (68% Te, 20% In and 12% V). The polar vibrations' mean frequency, weighted by what each adds and taken over inverse squares, is 68 cm⁻¹.", "The lowest optical vibration's kinetic energy is 50% Te and 50% In, and the highest one's 82% V and 18% Te.", "With so narrow a gap the electronic permittivity can be far off.", "The structure's symmetry forbids piezoelectricity.", "For comparison, the crystal was relaxed again and calculated wholly in PBEsol, with a U of 2.4 eV on V, without dispersion forces. Its volume there is 0.9% smaller. Its gap on the k-mesh is then 0.38 eV. That gives a mean electronic permittivity of 10.14 and a static one of 12.4, with the lowest vibration at 24 cm⁻¹. That relaxation, and any run in PBEsol with phonons or Berry phases, count in this record's times, but not in its values.", "A separate calculation in HSE06, on the structure that is given, and free to go on to a finer k-mesh, gave a mean electronic permittivity of 8.00.", "The remaining notes are on the crystal's structure and ground state.", "The magnetic order is undecided, since the lowest states are too close to rank with confidence.", "The gap depends on the order: in r²SCAN+rVV10 and on the same k-points, another state, with a net moment of 3.0 μB per formula unit, has a gap that is 0.20 eV narrower."]}, "run_times": {"this_property": ["r²SCAN+rVV10 finite-difference Γ-point phonons with their ground state (14 atoms, 98 k-points, spin-polarised): 2.5 min on 16 vCPUs (AMD EPYC).", "r²SCAN+rVV10 single point with Berry-phase polarisation, 8 runs (14 atoms, 162 k-points, spin-polarised): 13 to 47 s each on 16 vCPUs (AMD EPYC), summing to 5.3 min.", "HSE06 single point (14 atoms, 25 k-points, spin-polarised): 37 s on 16 vCPUs (AMD EPYC).", "HSE06 DFPT permittivity and Born charges with their ground state (14 atoms, 25 k-points, spin-polarised): 21 min on 32 vCPUs (AMD EPYC).", "PBEsol+U single point, 5 runs (14 atoms, spin-polarised): from 9 s (27 k-points) to 19 s (200 k-points) on 4 vCPUs, summing to 55 s.", "PBEsol+U search for the lowest filling of the orbitals, 3 runs (14 atoms, 16 k-points, spin-polarised, light settings): 5 to 9 s each on 4 vCPUs, summing to 21 s.", "PBEsol+U single point, 3 runs (14 atoms, spin-polarised): from 8 s (25 k-points, light settings) to 23 s (144 k-points) on 4 vCPUs (AMD EPYC), summing to 40 s.", "PBEsol+U single point with band energies (14 atoms, 144 k-points, bands at 46 k-points, spin-polarised): 21 s on 16 vCPUs (AMD EPYC).", "PBEsol+U single point with band energies (14 atoms, 144 k-points, bands at 3 k-points, spin-polarised): 23 s on 4 vCPUs (AMD EPYC).", "PBEsol+U DFPT permittivity and Born charges with their ground state (14 atoms, 144 k-points, further k-points of its own for the field's response, spin-polarised): 2.1 min on 16 vCPUs (AMD EPYC).", "PBEsol+U relaxation, 2 runs (14 atoms, spin-polarised): 20 s (49 k-points, 8 steps) and 45 s (144 k-points, 2 steps) on 4 vCPUs.", "PBEsol+U single point with band energies, 2 runs (14 atoms, 144 k-points, spin-polarised): 16 s (bands at 3 k-points) and 38 s (bands at 46 k-points) on 4 vCPUs (AMD EPYC 9R45).", "PBEsol+U DFPT Γ-point phonons, permittivity and Born charges with their ground state (14 atoms, 144 k-points, further k-points of its own for the field's response, spin-polarised): 5.7 min on 16 vCPUs (AMD EPYC).", "Together these used 16 vCPU-hours."]}}